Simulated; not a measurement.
{"formula": "NiV2O6", "space_group": "C2/c", "property": "effective masses", "method": {"name": "r²SCAN+U without spin–orbit coupling or phonons, as the bare bands' conductivity masses, averaged over each edge's carriers at 300 K", "program": "The DFT code and BoltzTraP2 26.3.1"}, "notes": ["A carrier's mass is the harmonic mean over directions.", "The distance to the next band is the least at one k-point, among the states within 0.1 eV of the edge.", "A density-of-states mass is that of one band with both spins which would hold as many carriers.", "The moments are held in their order, which a real crystal may have lost at 300 K. Another order, even of nearly the same energy, can halve or double a heavy mass.", "These masses can depend strongly on the U, and with the same U two codes differed by a quarter in one of our tests. Real carriers in such a crystal may hop as small polarons, which are left out.", "Coordinates of k are in the reciprocal axes of the conventional cell.", "The remaining notes are on the crystal's structure and ground state.", "In our tests on oxides of divalent Mn or Ni, the gap in r²SCAN with a U was mostly too narrow, by up to 1.8 eV.", "r²SCAN+U can choose the wrong magnetic order, or give one to a crystal that really has none."], "caution": "Some of these results are doubtful; see the notes after them.", "structure": {"cell": {"a": 9.902, "b": 8.893, "c": 5.742, "beta": 110.99}, "sites": [["Ni", "4e", 0, 0.0833, 0.25], ["V", "8f", 0.2039, 0.4078, 0.2427], ["O", "8f", 0.1138, 0.0809, 0.6392], ["O", "8f", 0.1386, 0.4896, 0.9436], ["O", "8f", 0.1466, 0.2331, 0.2248]], "relaxed_in": "r²SCAN+U (U = 2.4 eV on Ni and 1 eV on V)", "starting_structure": "a calculated one from the Materials Project"}, "values": {"electron_mass_mₑ": 7.1, "electron_masses_by_direction_mₑ": {"at 9° from c": 4.1, "at 9° from the normal to the bc plane": 11, "along b": 12}, "electron_density_of_states_mass_mₑ": 10, "effective_density_of_conduction_states_at_300_K_per_cm3": 8.3e+20, "conduction_bottom_at": "near k = (0.79, 0, −0.28)", "distance_to_the_next_conduction_band_of_its_spin_eV": 0.0, "distance_to_the_conduction_bottom_of_the_other_spin_eV": 0.01, "hole_mass_mₑ": 6.4, "hole_masses_by_direction_mₑ": {"at 20° from the normal to the bc plane": 5.5, "along b": 5.9, "at 20° from c": 8.8}, "hole_density_of_states_mass_mₑ": 3.8, "effective_density_of_valence_states_at_300_K_per_cm3": 1.9e+20, "valence_top_at": "zone-boundary point k = (1, 0, 0)", "distance_to_the_next_valence_band_of_its_spin_eV": 0.02, "distance_to_the_valence_top_of_the_other_spin_eV": 0.09}, "ground_state": {"method": "r²SCAN+U", "program": "dft", "energy_above_hull_meV_per_atom": 0, "magnetic_order": "ferromagnetic", "kind_of_order_is_decided_in_this_method": false}, "notes_on_the_results": {"notes": ["HSE06 puts the conduction bottom near k = (0.04, 0, −0.29), so the electrons' masses may differ from these.", "The remaining notes are on the crystal's structure and ground state.", "The magnetic order is undecided, since the lowest states are too close to rank with confidence.", "The gap depends on the order: in r²SCAN+U and on the same k-points, another state, with opposed spins and no net moment, has a gap that is 0.08 eV wider."], "on_the_method": {"known_error": "We have no test on magnets or on bands as narrow as its electrons' and holes', whose masses depend strongly on the functional and the U, and whose real carriers often hop as small polarons."}}, "run_times": {"this_property": ["r²SCAN+U single point with band energies, 6 runs (18 atoms, 256 k-points, spin-polarised): from 16 s (bands at 1 k-point) to 42 s (bands at 267 k-points) on 16 vCPUs, summing to 3.5 min.", "BoltzTraP2, band interpolation and Boltzmann transport (18 atoms, 20 bands, 596 irreducible k-points): 12 s on 4 vCPUs (Intel Xeon).", "Together these used 57 vCPU-minutes."]}}